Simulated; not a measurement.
{"formula": "EuIrGe3", "space_group": "I4mm", "property": "relaxed structure and ground state", "method": {"name": "PBE0", "program": "dft", "in_general": "The crystal is relaxed with density functional theory in a plane-wave PAW code, using PBE0, a hybrid functional with a quarter of exact exchange, with spin. DFT starts from a learned potential's guess (PET-MAD or PET-OMat) where that lies near the starting structure, and from the starting structure too where the guess goes far. A few collinear magnetic orders are tried wherever a moment survives, and the relaxation keeps the starting symmetry unless such an order lowers it. All this is at 0 K, for perfectly ordered crystals, without zero-point energy, spin–orbit coupling, a Hubbard U or long-range dispersion forces. Here r²SCAN relaxes each crystal first and searches its magnetic orders. PBE0 then relaxes it again on a coarser k-mesh, and its energy is corrected to the usual mesh by the change that r²SCAN shows between the two. In HSE06, where we tested it, that leaves an error of about 2 meV per atom in an insulator, and up to 20 in a metal. Where both functionals give a crystal no moments and a gap of over 0.15 eV, and r²SCAN shows that the coarser mesh displaces its structure, that is corrected in the same way."}, "notes": ["Eu's 4f electrons are in the valence. Functionals often place such levels poorly, and we haven't tested PBE0 on them.", "PBE0 began from r²SCAN's result, and ran on a coarser k-mesh. Its energy is corrected to the usual mesh by the change that r²SCAN shows between the two, which in a metal leaves it uncertain by 5 to 20 meV per atom."], "structure": {"cell": {"a": 4.445, "c": 10.034}, "sites": [["Eu", "2a", 0, 0, 0], ["Ir", "2a", 0, 0, 0.3479], ["Ge", "2a", 0, 0, 0.585], ["Ge", "4b", 0, 0.5, 0.2451]], "relaxed_in": "PBE0", "starting_structure": "a calculated one from the Materials Project", "before_relaxation": {"space_group": "I4mm", "cell": {"a": 4.472, "c": 10.135}, "sites": [["Eu", "2a", 0, 0, 0], ["Ir", "2a", 0, 0, 0.3474], ["Ge", "2a", 0, 0, 0.584], ["Ge", "4b", 0, 0.5, 0.2447]]}}, "values": {"volume_Å3_per_atom": 19.83, "density_g_per_cm3": 9.42, "formation_energy_eV_per_atom": -0.618, "band_gap_eV": 0.0, "magnetic_order": "ferromagnetic", "net_spin_moment_μB_per_formula_unit": 6.94, "largest_atomic_spin_moment_μB": 6.89}, "notes_on_the_results": {"notes": ["Relaxed EuIrGe₃: space group I4mm, 5 atoms in the primitive cell, 19.83 Å³ per atom, 9.42 g/cm³", "Neighbours: Eu has 12 Ge (4 at 3.26, 4 at 3.31 and 4 at 3.39 Å) and 5 Ir at 3.49 Å. Ir has 5 Ge (1 at 2.38 and 4 at 2.45 Å) and 5 Eu at 3.49 Å. Ge1 has 1 Ir at 2.38 Å, 4 Ge at 2.74 Å and 4 Eu at 3.26 Å. Ge2 has 2 Ir at 2.45 Å (130° apart), 2 Ge at 2.74 Å and 4 Eu (2 at 3.31 and 2 at 3.39 Å) [4 more Ge at 3.14 Å].", "Formation energy: −0.618 eV per atom, from distorted bcc Eu (space group Cmme, antiferromagnetic in the lowest state that our search found in PBE0), fcc Ir (space group Fm-3m) and Ge (space group Fd-3m).", "Magnetism: undecided, since PBE0 can't rank its best parallel and opposed orders. The results here are for the one that is ferromagnetic, with a net moment of 6.94 μB per formula unit (μ₀M = 0.816 T). The moments within atomic spheres, whose radii are about 0.4 of each atom's shortest bond and so grow with it, are Eu 6.89 μB. r²SCAN searched the magnetic orders from four collinear starts, and its best with opposed spins was then relaxed in PBE0 too. In PBE0 that lies 2.3 meV per Eu above parallel spins, give or take 100 on these k-meshes, which is too little to rank them. In r²SCAN itself, the best order with opposed spins lies 8.2 meV per Eu below parallel spins.", "r²SCAN had relaxed the crystal to 19.70 Å³ per atom.", "Band gap (PBE0): none, so it is a metal."]}, "run_times": {"this_calculation": ["r²SCAN single point, 12 runs (spin-polarised): from 8 s (5 atoms, 5×5×5 k-mesh) to 43 s (10 atoms, 216 k-points, light settings) on 4 vCPUs, summing to 4.2 min.", "r²SCAN single point, 3 runs (10 atoms, spin-polarised): from 21 s (480 k-points) to 35 s (256 k-points, light settings) on 16 vCPUs, summing to 88 s.", "r²SCAN relaxation (5 atoms, 400 k-points, spin-polarised, 6 steps): 29 s on 4 vCPUs (AMD EPYC).", "PBE0 single point, 4 runs (spin-polarised): from 59 s (5 atoms, 128 k-points) to 6.2 min (10 atoms, 64 k-points) on 16 vCPUs (AMD EPYC), summing to 14 min.", "PBEsol+U single point, 4 runs (spin-polarised): from 5 s to 8 s (both of those: 10 atoms, 16 k-points) on 4 vCPUs (Intel Xeon), summing to 24 s.", "PBEsol+U search for the lowest filling of the orbitals, 2 runs (spin-polarised, light settings): 10 s (5 atoms, 32 k-points) and 29 s (10 atoms, 16 k-points) on 4 vCPUs (Intel Xeon).", "PBE0 relaxation, 2 runs (spin-polarised, 4 steps): 3.0 min (5 atoms, 128 k-points) and 19 min (10 atoms, 64 k-points) on 16 vCPUs (AMD EPYC).", "Together these used 10 vCPU-hours."]}}